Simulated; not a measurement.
{"formula": "PbF2", "space_group": "Fm-3m", "property": "the elastic constants, and the bulk, shear and Young's moduli, in a hybrid", "method": {"name": "small strains in a hybrid, starting from the crystal as relaxed in PBE0", "program": "dft", "run_in": "PBE0", "as_run": ["The DFT code strained the relaxed crystal in PBE0. Its stresses are corrected for a coarse k-mesh by runs of r²SCAN."], "in_general": "The crystal is strained slightly along each independent direction, in the hybrid that relaxed it and its own magnetic order. Each cell's atoms are relaxed on a coarse k-mesh, and r²SCAN's change of stress on a fine one corrects for that, except in a magnetic or correlated insulator, or where a strain nearly closes r²SCAN's gap. The moduli are Hill's means at 0 K. The DFT code relaxes the crystal and each strained cell's atoms, and gives the stresses. Our own scripts combine them and fit the constants."}, "notes": ["The DFT code strained the relaxed crystal in PBE0. Its stresses are corrected for a coarse k-mesh by runs of r²SCAN."], "structure": {"cell": {"a": 5.95}, "sites": [["Pb", "4a", 0, 0, 0], ["F", "8c", 0.25, 0.25, 0.25]], "relaxed_in": "PBE0", "starting_structure": "a measured one from the Crystallography Open Database"}, "values": {"bulk_modulus_in_GPa": 72, "shear_modulus_in_GPa": 25, "Young's_modulus_in_GPa": 67}, "notes_on_the_results": {"notes": ["Elastic constants in GPa (atoms relaxed under strains of about 1%): C₁₁ = 110, C₁₂ = 52.9, C₄₄ = 22.9.", "A polycrystal, by Hill's mean: bulk modulus 72.0 GPa, shear modulus 25.1 GPa, Young's modulus 67.4 GPa, Poisson's ratio 0.34.", "Held at the hybrid's lattice and not its own, and with its atoms relaxed, r²SCAN gives a bulk modulus of 72.1 GPa and a shear modulus of 24.4 GPa."]}, "run_times": {"this_calculation": ["r²SCAN relaxation in a fixed cell for the elastic constants, 3 runs (3 atoms, 7×7×7 k-mesh): from 1 s (1 step) to 6 s (3 steps) on 4 vCPUs (AMD EPYC), summing to 11 s.", "PBE0 relaxation in a fixed cell for the elastic constants, 2 runs (3 atoms, 4×4×4 k-mesh): 35 s (2 steps) and 45 s (3 steps) on 16 vCPUs (AMD EPYC).", "r²SCAN single point for the elastic constants, 4 runs (3 atoms): from 1 s (4×4×4 k-mesh) to 2 s (7×7×7 k-mesh) on 4 vCPUs (AMD EPYC), summing to 5 s.", "Together these used 22 vCPU-minutes."]}}